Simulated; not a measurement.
{"formula": "VO2", "space_group": "C2/m", "property": "band gap and magnetic moments under pressure", "method": {"name": "r²SCAN+U (U = 1 eV on V), from cells of slightly less and more volume with the shape and atoms relaxed, at 0 K", "program": "dft", "known_error": "In our tests of r²SCAN on nine mostly stiff crystals without moments, the gap's dE/d ln V was on average 1.0 eV from the measured one and its dE/dP 7 meV per GPa, though a soft crystal's error per GPa can be many times that, and those tests say nothing of a magnet's slopes."}, "notes": ["The remaining notes are on the crystal's structure and ground state.", "A crystal with this formula and space group has been made, but this one began from another, predicted structure, and needn't have the same arrangement of atoms.", "r²SCAN+U can choose the wrong magnetic order, or give one to a crystal that really has none.", "A U can give moments to a compound with one d electron that really has none, as it does the metal SrVO₃, and VO₂, whose ions really pair."], "caution": "Some of these results are doubtful; see the notes after them.", "values": {"gap_slope_with_pressure_meV_per_GPa": -10.8, "gap_slope_with_log_volume_eV": 1.36, "least_direct_gap_slope_with_log_volume_eV": 1.36, "log_moment_slope_with_log_volume": 0.45, "hydrostatic_bulk_modulus_GPa": 126}, "measured": ["Measured on VO2 (monoclinic M1, P21/c): bulk modulus 194 GPa (single crystal, 300 K, single-crystal XRD equation of state)."], "structure": {"cell": {"a": 8.987, "b": 8.183, "c": 5.556, "beta": 93.97}, "sites": [["V", "2a", 0, 0, 0], ["V", "2d", 0, 0.5, 0.5], ["V", "8j", 0.2363, 0.1865, 0.2478], ["O", "4i", 0.1134, 0, 0.3063], ["O", "4i", 0.3839, 0, 0.2159], ["O", "8j", 0.1412, 0.1681, 0.9363], ["O", "8j", 0.1409, 0.3299, 0.4118]], "relaxed_in": "r²SCAN+U (U = 1 eV on V)", "starting_structure": "a calculated one from the Alexandria database"}, "ground_state": {"method": "r²SCAN+U", "program": "dft", "energy_above_hull_meV_per_atom": 74, "band_gap_eV": 0.37, "magnetic_order": "ferromagnetic"}, "notes_on_the_results": {"notes": ["With 1% less and more volume (steps of 0.01 in ln V), and the shape and atoms relaxed, in the same magnetic order, the pressure changes by +1.29 and −1.24 GPa, which is a bulk modulus of 126 GPa. Each 1% of volume changes a by 0.28%, b by 0.14% and c by 0.58%, and the angles too.", "The r²SCAN+U gap changes by −13 meV when squeezed and by +14 meV when stretched, so dE/d ln V is 1.36 eV and dE/dP is −10.8 meV per GPa.", "The gap stays direct, so the least direct gap has nearly the same slope.", "The integral of the spin density's size, which is 0.40 μB per atom, changes by −0.45% when squeezed and by +0.46% when stretched, so d ln m/d ln V is 0.45. The net moment doesn't change.", "Its elastic constants didn't settle whether the structure is mechanically stable, and these results are for it with its symmetry kept.", "The remaining notes are on the crystal's structure and ground state.", "The crystal lies 74 meV per atom above another structure of this formula, one from our own calculations in space group P2_1/c.", "Another structure of this formula, a measured one (COD 3000344) in space group P2_1/c, lies 66 meV per atom below the crystal."]}, "run_times": {"this_property": ["r²SCAN+U relaxation in a fixed cell, 7 runs (18 atoms, 180 k-points, spin-polarised): from 15 s (1 step) to 59 s (6 steps) on 16 vCPUs (AMD EPYC), summing to 4.7 min.", "r²SCAN+U single point with band energies, 3 runs (18 atoms, 180 k-points, bands at 50 k-points, spin-polarised): 18 to 19 s each on 16 vCPUs (AMD EPYC), summing to 56 s.", "Together these used 90 vCPU-minutes."]}}